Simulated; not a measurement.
{"formula": "Mo6Fe7", "space_group": "R-3m", "property": "orbital make-up of the electronic states", "method": {"name": "r²SCAN, with Löwdin's projections of the states", "program": "our DFT code", "known_error": "In our tests on 61 crystals, our DFT code and VASP agreed within 0.05 eV on a centre and 1 point on a share nine times in ten, but another choice of orbitals often changes a share by 10 to 60% of itself, and typically moves a centre by 0.1 eV, or by 0.3 for an early metal's d and 0.7 for a metal's p."}, "notes": ["Our DFT code projects the states on free atoms' orbitals, made orthogonal by Löwdin's method, and our own script averages over energy, so counts and shares are approximate.", "A shell's centre is the mean energy of the middle 80% of its filled states, over all its element's atoms, and its marks are the means around their 10% and 90% points. Its count includes its share of the bonds, so a formally empty shell has one too.", "Energies are from the Fermi level, and states are counted down to −12 eV, or −17 for Mo 4d. A shell may have gaps between its marks, so its centre is a mean and needn't be a level. Weight in a distant band can pull a mark far out, and the centre too.", "Densities of states are of both spins, and are converged to about 5%, except beside narrow peaks and in dips. Those at the Fermi level are averaged over about 0.1 eV, so beside a steep edge they take in its tail.", "The rest of the states lies in shells that aren't named, such as most elements' outer s, or in no orbital, as between the atoms. Most metals' empty p shells aren't projected on, so their neighbours' counts and shares take in part of that weight.", "The remaining notes are on the crystal's structure and ground state.", "r²SCAN puts the magnetic metals Cr, Fe and Co too low in energy beside many of their compounds, so one that has been made can seem unstable, most of all where that element is among its competing phases.", "r²SCAN can give a metal moments that are too large, or that the real one lacks, and can choose the wrong order."], "values": {"filled_shells": {"Mo 4d": {"electrons_per_atom": 5.3, "centre_eV": -2.6, "lower_mark_eV": -4.8, "upper_mark_eV": -0.6}, "Fe 3d": {"electrons_per_atom": 6.7, "centre_eV": -2.7, "lower_mark_eV": -4.7, "upper_mark_eV": -0.8}}, "states_at_the_fermi_level_per_eV_per_atom": 0.95, "mean_states_per_eV_per_atom_in_ranges_from_the_fermi_level": {"−1.5 to 0 eV": 1.08, "−0.3 to 0 eV": 1.0, "0 to 0.3 eV": 0.92, "0 to 1.5 eV": 0.89}, "shares_at_the_fermi_level_percent": {"Fe 3d": 46, "Mo 4d": 46, "the rest": 8}, "states_at_the_fermi_level_per_eV_per_atom_of_its_element": {"Mo 4d": 0.95, "Fe 3d": 0.81}}, "structure": {"cell": {"a": 4.793, "c": 26.052}, "sites": [["Mo", "6c", 0, 0, 0.1682], ["Mo", "6c", 0, 0, 0.3499], ["Mo", "6c", 0, 0, 0.4537], ["Fe", "3a", 0, 0, 0], ["Fe", "18h", 0.1656, 0.8344, 0.7429]], "relaxed_in": "r²SCAN", "starting_structure": "a calculated one from the Materials Project"}, "ground_state": {"method": "r²SCAN", "program": "our DFT code", "energy_above_hull_meV_per_atom": 129, "magnetic_order": "antiferromagnetic"}, "notes_on_the_results": {"notes": ["Within 1.5 eV of the Fermi level the density of states, per eV and atom and averaged over about 0.1 eV, is highest (1.50) at the lower end of that range. Within 1.5 eV of the Fermi level it is lowest (0.63) at +1.10 eV."]}, "run_times": {"this_property": ["Our DFT code, r²SCAN single point with density of states (26 atoms, 9×9×9 k-mesh, 16×16×16 k-mesh for the density of states, spin-polarised): 10 min on 16 vCPUs (AMD EPYC)."]}}